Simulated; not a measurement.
{"formula": "AgNi2CoF8", "space_group": "Cmmm", "property": "phonon spectrum", "method": {"name": "harmonic phonons by finite displacements in r²SCAN+U", "program": "The DFT code for the forces and phonopy 4.13 for the interpolation, with our own scripts for the force constants and sums", "known_error": "In our tests on crystals that r²SCAN makes magnetic metals, the highest optical frequency at Γ, without any longitudinal shift, was typically 4% from the measured one and at worst 19% (12 crystals), but it gave a stable ferromagnet (hcp Co) a large imaginary mode in two programs."}, "notes": ["The force constants are from frozen waves at 6 distinct wavevectors, on a superlattice that is at least 9 Å across. The softest waves were calculated again with more k-points.", "The electrons are smeared by 0.15 eV, which weakens any anomaly that comes from the Fermi surface.", "The sums over the modes are given whether or not the crystal survives to each temperature, and leave out anharmonicity, thermal expansion, the electrons' part and the spins' part.", "The forces are those of its calculated ferrimagnetic order at 0 K.", "The k-points can move a metal's low modes far: in our tests a denser mesh raised one by half in one metal, and made a large imaginary one real in another.", "An instability that the Fermi surface causes between the calculated wavevectors could be missed, as could a weak one to a uniform strain.", "The Debye temperature is that of a Debye spectrum with the same mean frequency, and can lie far from the usual one, which rests on the sound waves.", "Wavevectors q are in the reciprocal axes of the conventional cell.", "The remaining notes are on the crystal's structure and ground state.", "r²SCAN+U can choose the wrong magnetic order, or give one to a crystal that really has none."], "caution": "Some of these results are doubtful; see the notes after them.", "values": {"has_imaginary_modes": false, "highest_frequency_cm-1": 526, "optical_frequencies_at_gamma_cm-1": [51, 93, 127, 133, 141, 150, 168, 170, 175, 179, 195, 206, 215, 240, 242, 249, 258, 261, 287, 301, 303, 311, 351, 361, 375, 378, 390, 402, 402, 437, 444, 471, 512], "frequencies_at_zone_boundary_cm-1": {"q = (0, 0, 1/2)": [42, 60, 62, 66, 95, 117, 142, 151, 153, 166, 180, 184, 198, 200, 206, 220, 231, 239, 248, 255, 258, 284, 304, 306, 307, 343, 358, 365, 389, 390, 402, 417, 425, 439, 489, 502], "q = (1, 0, 0)": [56, 73, 79, 90, 97, 113, 116, 143, 146, 151, 152, 172, 182, 199, 203, 206, 221, 228, 244, 250, 297, 299, 320, 323, 325, 335, 369, 374, 378, 401, 403, 412, 428, 443, 474, 484], "q = (1, 0, 1/2)": [63, 64, 65, 115, 130, 130, 132, 134, 145, 146, 151, 155, 177, 192, 193, 203, 241, 253, 258, 283, 285, 305, 312, 312, 317, 330, 339, 368, 389, 389, 411, 417, 425, 438, 474, 491], "q = (1/2, 1/2, 0)": [67, 78, 89, 106, 114, 121, 135, 145, 149, 162, 170, 174, 183, 184, 192, 202, 207, 245, 258, 278, 278, 280, 288, 292, 323, 326, 329, 363, 374, 382, 416, 427, 464, 464, 469, 526], "q = (1/2, 1/2, 1/2)": [84, 100, 103, 109, 114, 121, 131, 144, 148, 185, 191, 194, 195, 195, 199, 201, 218, 230, 248, 255, 255, 271, 315, 318, 325, 327, 327, 332, 366, 374, 423, 423, 451, 470, 491, 509]}, "dispersion_cm-1": {"(ζ, 0, 0)": {"ζ = 0": [0, 0, 0, 51, 93, 127, 133, 141, 150, 168, 170, 175, 179, 195, 206, 215, 240, 242, 249, 258, 261, 287, 301, 303, 311, 351, 361, 375, 378, 390, 402, 402, 437, 444, 471, 512], "ζ = 1/2*": [59, 62, 73, 97, 117, 131, 133, 141, 146, 159, 170, 185, 187, 187, 200, 220, 222, 229, 236, 258, 276, 290, 301, 316, 324, 327, 339, 366, 375, 380, 406, 418, 445, 470, 474, 525], "ζ = 1": [56, 73, 79, 90, 97, 113, 116, 143, 146, 151, 152, 172, 182, 199, 203, 206, 221, 228, 244, 250, 297, 299, 320, 323, 325, 335, 369, 374, 378, 401, 403, 412, 428, 443, 474, 484]}, "(0, ζ, 0)": {"ζ = 0": [0, 0, 0, 51, 93, 127, 133, 141, 150, 168, 170, 175, 179, 195, 206, 215, 240, 242, 249, 258, 261, 287, 301, 303, 311, 351, 361, 375, 378, 390, 402, 402, 437, 444, 471, 512], "ζ = 1/2*": [22, 53, 80, 96, 104, 117, 137, 141, 150, 152, 167, 169, 179, 182, 185, 199, 220, 243, 263, 273, 273, 289, 293, 305, 317, 333, 358, 373, 378, 401, 406, 428, 431, 456, 461, 502], "ζ = 1": [56, 73, 79, 90, 97, 113, 116, 143, 146, 151, 152, 172, 182, 199, 203, 206, 221, 228, 244, 250, 297, 299, 320, 323, 325, 335, 369, 374, 378, 401, 403, 412, 428, 443, 474, 484]}, "(0, 0, ζ)": {"ζ = 0": [0, 0, 0, 51, 93, 127, 133, 141, 150, 168, 170, 175, 179, 195, 206, 215, 240, 242, 249, 258, 261, 287, 301, 303, 311, 351, 361, 375, 378, 390, 402, 402, 437, 444, 471, 512], "ζ = 1/4*": [21, 30, 69, 77, 79, 100, 143, 150, 159, 162, 180, 181, 191, 196, 210, 213, 236, 243, 246, 248, 255, 283, 302, 309, 322, 339, 357, 371, 382, 396, 398, 411, 431, 442, 480, 508], "ζ = 1/2": [42, 60, 62, 66, 95, 117, 142, 151, 153, 166, 180, 184, 198, 200, 206, 220, 231, 239, 248, 255, 258, 284, 304, 306, 307, 343, 358, 365, 389, 390, 402, 417, 425, 439, 489, 502]}}, "density_of_states": {"bin_width_cm-1": 40, "percent_of_modes": [0, 5, 9, 12, 12, 10, 10, 9, 9, 7, 6, 7, 3, 0]}, "mean_frequency_cm-1": 257, "mean_frequency_by_element_cm-1": {"Ag": 147, "Ni": 222, "Co": 232, "F": 282}, "debye_temperature_of_the_mean_frequency_K": 492, "widest_gap_cm-1": 0, "zero_point_energy_meV_per_atom": 47.7, "vibrational_free_energy_meV_per_atom": {"50 K": 47, "100 K": 45, "200 K": 33, "298 K": 12, "600 K": -94, "1000 K": -292}, "vibrational_entropy_J_per_K_mol_atoms": {"50 K": 1.8, "100 K": 6.6, "200 K": 16.9, "298 K": 24.9, "600 K": 41.0, "1000 K": 53.5}, "isochoric_heat_capacity_J_per_K_mol_atoms": {"50 K": 4.0, "100 K": 10.7, "200 K": 18.5, "298 K": 21.6, "600 K": 24.0, "1000 K": 24.6}, "isochoric_specific_heat_at_298_K_J_per_g_K": 0.593, "mean_on_site_force_constant_N_per_m": {"Ag": 194, "Ni": 204, "Co": 228, "F": 106}, "rms_displacement_along_one_axis_at_298_K_Å": null, "rms_displacement_along_one_axis_at_0_K_Å": null, "rms_displacement_by_axis_at_298_K_Å": null}, "structure": {"cell": {"a": 6.67, "b": 6.694, "c": 6.491}, "sites": [["Ag", "2a", 0, 0, 0], ["Ni", "4l", 0, 0.5, 0.2586], ["Co", "2d", 0, 0, 0.5], ["F", "4g", 0.3169, 0, 0], ["F", "4h", 0.3048, 0, 0.5], ["F", "8n", 0, 0.2067, 0.2769]], "relaxed_in": "r²SCAN+U (U = 2.4 eV on Ni and 2.3 eV on Co)", "starting_structure": "a calculated one from the Alexandria database"}, "ground_state": {"method": "r²SCAN+U", "program": "dft", "energy_above_hull_meV_per_atom": 36, "magnetic_order": "ferrimagnetic"}, "notes_on_the_results": {"notes": ["No mode is imaginary at the wavevectors that were calculated. Between them the interpolation dips to 18i cm⁻¹ in a few modes, which is probably its own error. Calculated directly at q = (0, 1/3, 0), where it gave 17i, the lowest mode is 27 cm⁻¹.", "The zone's boundary is listed only where a wave doubles the cell. The softest mode there has 45% of its kinetic energy on F, 28% on Co and 27% on Ni, and moves the atoms mostly along b.", "The spectrum has no gap wider than 6 cm⁻¹.", "The displacements are unsettled and may be far off, and the sums at 50 to 200 K are less sure than the rest, since they rest on the longest waves, which the interpolation makes too soft.", "It's calculated as a metal, without LO–TO splitting, so if the real crystal has a gap, the top of each band of modes may be too low.", "The dispersion's lines are in the reciprocal axes of the conventional cell, and run from Γ up to the wave that doubles the primitive cell. A point with * is interpolated, which is least sure for the lowest branches, and can make a real mode imaginary. On a superlattice under 10 Å across, a low mode with * can be off by half or more, as one was in our test of HfVGe. Here the interpolation may well make the lowest modes too soft.", "The remaining notes are on the crystal's structure and ground state.", "The crystal has moments on Ag, which has no U, and in our tests on such compounds so narrow a gap in r²SCAN+U was typically a seventh of HSE06's."]}, "run_times": {"this_property": ["r²SCAN+U single point, 69 runs (spin-polarised): from 16 s (12 atoms, 512 k-points) to 9.8 min (72 atoms, 80 k-points) on 16 vCPUs (AMD EPYC), summing to 3.7 h.", "phonopy, phonon spectrum and thermal properties from given force constants (12 atoms): 2 s on 4 vCPUs (AMD EPYC).", "phonopy, phonon density of states from given force constants (12 atoms): 2 s on 4 vCPUs (AMD EPYC).", "phonopy, phonon dispersion from given force constants (12 atoms): 2 s on 4 vCPUs (AMD EPYC).", "Together these used 59 vCPU-hours."]}}